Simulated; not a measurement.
{"formula": "VCr2Ga", "space_group": "Ama2", "property": "surface energy and work function", "of": {"face": "(0 1 1)", "terminations": ["half a plane of Cr, with Cr2Ga at 1.20 Å beneath it as cut", "half a plane of Cr, with VCrGa at 1.21 Å beneath it as cut"]}, "method": {"name": "r²SCAN on a slab", "program": "dft", "known_error": "In our r²SCAN tests on four faces of Fe and Ni, work functions were 0.25 to 1.0 eV too low, and Fe's mean surface energy matched measurement; other magnets' are untested."}, "notes": ["The slab was started in the crystal's magnetic order, and no other was tried at the face.", "The surface stress is rough: in our test on one face of a metal, it went from 0.8 to 1.9 N/m with the mesh and the thickness.", "The moments are sizes, for each element's outermost atoms, however deep those lie. Each is within a sphere whose radius is about 0.4 of its atom's shortest bond, so a change in that bond at the face changes the value by that alone.", "The cut leaves half of one plane on each side, and a face that ends in a whole plane can have very different values.", "The cut breaks 21.5 Cr–Cr (2.90 to 3.07 Å), 21.5 Cr–Ga (2.65 to 2.73 Å), 17.2 V–Cr (2.39 to 2.96 Å) and 4.3 V–Ga (2.66 Å) bonds per nm², for the two new faces together.", "The slab's two sides differ, so its energy and stress are their means, and any pair of numbers is in the order of the terminations.", "The slab is bare and stoichiometric. A learned potential (PET-OMat) chose its cut and starting positions, from which r²SCAN relaxed it, with its middle held. A reconstruction may have been missed, and no other thickness was tried.", "The remaining notes are on the crystal's structure and ground state.", "r²SCAN puts the magnetic metals Cr, Fe and Co too low in energy beside many of their compounds, so one that has been made can seem unstable, most of all where that element is among its competing phases.", "r²SCAN can give a metal moments that are too large, or that the real one lacks, and can choose the wrong order.", "r²SCAN's large moments on Cr made several metals' volumes over 5% too large in our tests."], "caution": "The crystal's structure or ground state is in some doubt; see the notes after the results.", "values": {"mean_surface_energy_J_per_m2": 1.98, "work_function_eV": [4.17, 4.19], "mean_tensile_surface_stress_averaged_over_directions_N_per_m": 1.0, "outer_atoms_move_out_from_slab_middle_A": [{"Cr": 0.0}, {"Cr": 0.02}], "moment_within_spheres_of_topmost_atoms_μB": [{"Cr": 3.48, "V": 1.87}, {"Cr": 3.4, "V": 1.86}], "their_moment_within_spheres_in_the_crystal_μB": [{"Cr": 2.56, "V": 1.79}, {"Cr": 2.56, "V": 1.79}]}, "structure": {"cell": {"a": 4.832, "b": 6.831, "c": 6.81}, "sites": [["V", "4b", 0.25, 0.1248, 0], ["Cr", "4a", 0, 0, 0.3772], ["Cr", "4b", 0.25, 0.3699, 0.2592], ["Ga", "4b", 0.25, 0.2459, 0.6293]], "relaxed_in": "r²SCAN", "starting_structure": "a calculated one from the Open Quantum Materials Database", "slab": {"atoms": 48, "thickness_A": 14.5, "surface_cell": {"a": 6.8, "b": 6.85, "gamma": 89.9}}}, "ground_state": {"method": "r²SCAN", "program": "dft", "energy_above_hull_meV_per_atom": 59, "magnetic_order": "ferrimagnetic", "kind_of_order_is_decided_in_this_method": false}, "notes_on_the_results": {"notes": ["Another cut of this face gives 1.99 J/m², as the mean of its two sides.", "Another cut of this face gives 2.01 J/m², as the mean of its two sides.", "The remaining notes are on the crystal's structure and ground state.", "Another structure of this formula, one built by analogy with a form of Mn₂VGa, in space group Fm-3m, lies 43 meV per atom below the crystal.", "The magnetic order is undecided, since the lowest states are too close to rank with confidence.", "In its magnetic order, a distortion strains the crystal by up to 0.6% and shifts atoms by up to 0.06 Å, which is averaged out in the structure that is given."]}, "run_times": {"this_property": ["The learned potential PET-OMat, first guess at the structure, which DFT may not use (8 atoms): 12 s on 4 vCPUs (AMD EPYC).", "The learned potential PET-OMat, screening and relaxations of candidate slabs, 3 runs (at most 96 atoms): from 59 s (1 face) to 4.3 min (15 faces) on 16 vCPUs (AMD EPYC), summing to 6.3 min.", "r²SCAN relaxation in a fixed cell, 8 runs (spin-polarised, cell with vacuum): from 3.1 min (24 atoms, 64 k-points, 6 steps) to 9.8 min (48 atoms, 36 k-points, 8 steps) on 16 vCPUs (AMD EPYC), summing to 43 min.", "r²SCAN single point, 14 runs (spin-polarised): from 58 s (8 atoms, 2,016 k-points) to 9.4 min (32 atoms, 96 k-points, cell with vacuum) on 16 vCPUs, summing to 55 min.", "Together these used 28 vCPU-hours.", "These runs were for 8 cuts of its faces together."]}}